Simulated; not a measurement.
{"formula": "MoSeS", "space_group": "P-3m1", "property": "refractive index and optical absorption", "method": {"name": "r²SCAN+rVV10 by independent particles, moved to HSE06's gap, without excitons, local fields, phonons or spin–orbit coupling", "program": "dft", "known_error": "In our tests on 54 crystals with direct gaps over 1.2 eV, it missed the refractive index measured below the gap by 3% on average, while Abbe numbers were about a quarter too high, and absorption near the edge was often only half the measured."}, "notes": ["Local fields would lower the index and the absorption most for light polarised perpendicular to its layers. In our tests on four layered semiconductors, that index less the one within the layers was 0.2 to 0.6 too high, so a large birefringence may be half the real one, and a small one many times too small or of the wrong sign.", "The onsets share the error of HSE06's gap. In our tests on 150 semiconductors to which it gave 1 to 4 eV, HSE06 missed the measured gap by 0.3 eV on average, and was up to about 1 eV too narrow in ionic ones."], "caution": "Some of these results are doubtful; see the notes after them.", "structure": {"cell": {"a": 3.241, "c": 12.871}, "sites": [["Mo", "2c", 0, 0, 0.2375], ["Se", "2d", "1/3", "2/3", 0.3688], ["S", "2d", "1/3", "2/3", 0.1193]], "relaxed_in": "r²SCAN+rVV10", "starting_structure": "a calculated one from the Materials Project"}, "values": {"refractive_index_at_long_wavelengths": 3.53, "electronic_permittivity": 12.5, "refractive_index_at_589_nm": 4.44, "refractive_index_at_589_nm_by_polarisation": {"across c": 4.93, "along c": 3.29}, "birefringence_at_long_wavelengths": 0.8, "birefringence_at_589_nm": 1.638, "abbe_number": null, "onset_of_direct_absorption_at_1_per_μm_eV": 2.0, "onset_above_band_gap_eV": 0.7, "onset_of_direct_absorption_at_10_per_μm_eV": 2.03, "direct_absorption_at_589_nm_per_μm": 14, "efficiency_of_an_ideal_solar_cell_0.5_μm_thick_by_direct_absorption_percent": 13.2}, "ground_state": {"method": "r²SCAN+rVV10", "program": "dft", "energy_above_hull_meV_per_atom": 16, "magnetic_order": "none"}, "notes_on_the_results": {"notes": ["Every transition is moved up by 0.34 eV, which makes the least direct gap 2.00 eV, as in HSE06. The band gap in HSE06 is 1.29 eV, and without phonons nothing is absorbed between the two.", "The transition across r²SCAN+rVV10's least direct gap, at H, is allowed: its Kane energy 2|p|²/m is 2.32 eV, as a mean over polarisations (3.5 across c and 0.00 along c). Several states lie at each end, and the Kane energy is summed over those at one end.", "Some polarisation reaches 1 per μm at 2.00 eV, and at 2.38 eV all of them do, a spread of 0.39 eV. By axis, it is first reached at 2.00 eV across c and 2.38 eV along c.", "Up to 9 eV, the mean ε₂, smoothed, has peaks of 20 at 3.1 eV, 14 at 4.7 eV and 14 at 5.5 eV.", "Light of 589 nm lies above the direct gap, so the index there is the real part of a complex one, which we haven't tested and which can change fast with the wavelength. The mean index rises by 0.3749 from 656 to 486 nm, for an Abbe number of 9.2, which doesn't count, since the crystal absorbs at or near those wavelengths.", "Sunlight (AM1.5G) offers 36.0 mA/cm² above the band gap of 1.29 eV, of which a film 500 nm thick on a mirror, with no reflection at its front, absorbs 14.7 by direct transitions. With only the radiative loss of a perfect absorber with that gap, a film's efficiency would be 13.2%. With so indirect a gap a real film also absorbs with a phonon's help, as silicon does, and could be far more efficient.", "The remaining notes are on the crystal's structure and ground state.", "At its size, the gap in r²SCAN+rVV10 is typically 20 to 40% too narrow, by our tests, and can be under half the real one."]}, "run_times": {"this_property": ["HSE06 single point with band energies (6 atoms, 225 k-points, bands at 4 k-points): 27 s on 16 vCPUs (Intel Xeon).", "HSE06 single point (6 atoms, 225 k-points): 25 s on 16 vCPUs (AMD EPYC).", "r²SCAN+rVV10 single point with independent-particle optics, 2 runs (6 atoms, 288 k-points): 12 s (1 k-point for the optics, 21 empty bands) and 2.3 min (34 empty bands) on 4 vCPUs (AMD EPYC).", "Together these used 24 vCPU-minutes."]}}